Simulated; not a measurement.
{"formula": "Tl2SmDyS4", "space_group": "P2/m", "property": "orbital make-up of the electronic states", "method": {"name": "r²SCAN+rVV10, with Löwdin's projections of the states", "program": "our DFT code", "known_error": "In our tests on 61 crystals, our DFT code and VASP agreed within 0.05 eV on a centre and 1 point on a share nine times in ten, but another choice of orbitals often changes a share by 10 to 60% of itself, and typically moves a centre by 0.1 eV, or by 0.3 for an early metal's d and 0.7 for a metal's p."}, "notes": ["Our DFT code projects the states on free atoms' orbitals, made orthogonal by Löwdin's method, and our own script averages over energy, so counts and shares are approximate.", "A shell's centre is the mean energy of the middle 80% of its filled states, over all its element's atoms, and its marks are the means around their 10% and 90% points. Its count includes its share of the bonds, so a formally empty shell has one too.", "Energies are from the valence-band top, and states are counted down to −17 eV. A shell may have gaps between its marks, so its centre is a mean and needn't be a level. Weight in a distant band can pull a mark far out, and the centre too.", "The shares of the highest filled and the lowest empty state are means over any states that are degenerate with them. Those within 0.3 eV can differ, since a flatter band nearby can outweigh that state.", "The rest of the states lies in shells that aren't named, such as most elements' outer s, or in no orbital, as between the atoms. Most metals' empty p shells aren't projected on, so their neighbours' counts and shares take in part of that weight.", "The d shells of Sm and Dy are wide enough to take in part of the neighbours' states, so their weight in the filled states can be too high.", "These states are calculated without spin–orbit coupling, which would split Tl 6p.", "The remaining notes are on the crystal's structure and ground state.", "Sm and Dy are calculated as trivalent, with their 4f electrons held in the core, so those moments and levels are left out. Their PAW files are pslibrary's, regenerated with an added f projector that was set by agreement with VASP.", "Sm's empty 4f level may really lie below the conduction band, and narrow the gap.", "The gap in r²SCAN+rVV10 is typically 20 to 30% too narrow, by our tests.", "With spin–orbit coupling a gap in r²SCAN+rVV10 is usually too narrow, so it needn't be nearer the real one than the gap without.", "The ground state's values with spin–orbit coupling are our DFT code's without it, plus the changes that VASP finds in r²SCAN, since our DFT code can't add it with our PAW files that hold 4f electrons in the core."], "caution": "The crystal's structure or ground state is in some doubt; see the notes after the results.", "values": {"filled_shells": {"Tl 6s": {"electrons_per_atom": 1.9, "centre_eV": -4.57, "lower_mark_eV": -6.2, "upper_mark_eV": -1.3}, "Tl 6p": {"electrons_per_atom": 0.9, "centre_eV": null, "lower_mark_eV": null, "upper_mark_eV": -2.2}, "Sm 5d": {"electrons_per_atom": 1.8, "centre_eV": null, "lower_mark_eV": null, "upper_mark_eV": -1.7}, "Dy 5d": {"electrons_per_atom": 1.8, "centre_eV": null, "lower_mark_eV": null, "upper_mark_eV": -1.7}, "S 3p": {"electrons_per_atom": 4.7, "centre_eV": -2.56, "lower_mark_eV": -4.2, "upper_mark_eV": -1.4}}, "shares_within_0.3_eV_of_the_valence_band_top_percent": {"S 3p": 76, "Tl 6s": 20, "Sm 5d": 1, "Tl 6p": 1, "Dy 5d": 1, "the rest": 2}, "shares_within_0.3_eV_of_the_conduction_band_bottom_percent": {"Sm 5d": 30, "Dy 5d": 23, "Tl 6p": 22, "S 3p": 13, "Tl 6s": 1, "the rest": 12}, "shares_of_the_highest_filled_state_percent": {"S 3p": 77, "Tl 6s": 21, "the rest": 2}, "shares_of_the_lowest_empty_state_percent": {"Tl 6p": 36, "Sm 5d": 19, "Dy 5d": 17, "S 3p": 14, "the rest": 14}}, "structure": {"cell": {"a": 6.986, "b": 4.032, "c": 7.805, "beta": 107.35}, "sites": [["Tl", "1a", 0, 0, 0], ["Tl", "1e", 0.5, 0.5, 0], ["Sm", "1f", 0, 0.5, 0.5], ["Dy", "1g", 0.5, 0, 0.5], ["S", "2m", 0.2397, 0, 0.7034], ["S", "2n", 0.2714, 0.5, 0.299]], "relaxed_in": "r²SCAN+rVV10", "starting_structure": "a calculated one from the Alexandria database"}, "ground_state": {"method": "r²SCAN+rVV10", "program": "our DFT code", "energy_above_hull_meV_per_atom": 2, "magnetic_order_without_4f_moments": "none"}, "notes_on_the_results": {"notes": ["Part of Tl 6p lies far down, among the s bands, which pull its lower mark down to −12.4 eV, and can pull its centre too, which comes out at −4.96 eV, so neither is given as a value.", "Part of Sm 5d lies far down, among the s bands, which pull its lower mark down to −11.9 eV, and can pull its centre too, which comes out at −3.84 eV, so neither is given as a value.", "Part of Dy 5d lies far down, among the s bands, which pull its lower mark down to −12.3 eV, and can pull its centre too, which comes out at −3.93 eV, so neither is given as a value.", "The remaining notes are on the crystal's structure and ground state.", "The ground state's band edges weren't searched for again with spin–orbit coupling, so its gap with that may be too wide."]}, "run_times": {"this_property": ["Our DFT code, r²SCAN+rVV10 single point with density of states (8 atoms, 96 k-points, 1,008-point k-mesh for the density of states): 38 s on 16 vCPUs (Intel Xeon)."]}}